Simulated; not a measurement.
{"formula": "Zr2Pd2AlBi", "space_group": "I-42d", "property": "Bader charges", "method": {"name": "r²SCAN, with Bader's analysis of the density", "program": "our DFT code", "known_error": "In our tests on over 100 crystals, our DFT code's and VASP's mean charges of an element differed by 0.01 e in the median, and by about 0.3 e at most, in perchlorates, where our DFT code's match a calculation with all the electrons."}, "notes": ["A Bader charge is not an oxidation state: in a salt it's usually smaller, and in an alloy it also counts how the atoms share the space.", "Our own script averages the atoms' charges, and gives any maximum of the density on a bond between two like atoms of a non-metal or metalloid to those atoms.", "The values leave out spin–orbit coupling.", "The remaining notes are on the crystal's structure and ground state.", "In an intermetallic compound, boride, carbide or silicide of a transition metal, the gap in r²SCAN can be too wide as well as too narrow."], "structure": {"cell": {"a": 6.343, "c": 12.669}, "sites": [["Zr", "8c", 0, 0, 0.2448], ["Pd", "8d", 0.2329, 0.25, 0.125], ["Al", "4a", 0, 0, 0], ["Bi", "4b", 0, 0, 0.5]], "relaxed_in": "r²SCAN", "starting_structure": "a calculated one from the Open Quantum Materials Database"}, "values": {"mean_charges_e": {"Zr": 1.63, "Pd": -1.98, "Al": 1.16, "Bi": -0.47}, "mean_basin_volumes_Å3": {"Zr": 15.8, "Pd": 27.1, "Al": 12.7, "Bi": 29.0}}, "ground_state": {"method": "r²SCAN", "program": "our DFT code", "energy_above_hull_meV_per_atom": 13, "magnetic_order": "none"}, "run_times": {"this_property": ["Our DFT code, r²SCAN single point with Bader charges (12 atoms, 147 k-points): 34 s on 4 vCPUs (AMD EPYC)."]}}